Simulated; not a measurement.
{"formula": "AcAgCr2O8", "space_group": "P-3m1", "property": "effective masses", "method": {"name": "r²SCAN without spin–orbit coupling or phonons, as the bare bands' conductivity masses, averaged over each edge's carriers at 300 K", "program": "The DFT code and BoltzTraP2 26.3.1"}, "notes": ["A carrier's mass is the harmonic mean over directions.", "The distance to the next band is the least at one k-point, among the states within 0.1 eV of the edge.", "Spin–orbit coupling on its heavy atoms can change the masses markedly.", "The remaining notes are on the crystal's structure and ground state.", "The gap in r²SCAN is typically 20 to 30% too narrow, by our tests."], "caution": "Some of these results are doubtful; see the notes after them.", "structure": {"cell": {"a": 5.538, "c": 7.443}, "sites": [["Ag", "1a", 0, 0, 0], ["Cr", "2d", "1/3", "2/3", 0.2972], ["Ac", "1b", 0, 0, 0.5], ["O", "2d", "1/3", "2/3", 0.517], ["O", "6i", 0.1699, 0.8301, 0.2307]], "relaxed_in": "r²SCAN", "starting_structure": "a calculated one from the Alexandria database"}, "values": {"electron_mass_mₑ": 5.3, "electron_masses_by_direction_mₑ": {"in the ab plane": 3.8, "along c": 29}, "electron_density_of_states_mass_mₑ": 9.6, "effective_density_of_conduction_states_at_300_K_per_cm3": 7.5e+20, "conduction_bottom_at": "L", "distance_to_the_next_conduction_band_eV": 0.09, "hole_mass_mₑ": 5.7, "hole_masses_by_direction_mₑ": {"in the ab plane": 4.6, "along c": 11}, "hole_density_of_states_mass_mₑ": 13, "effective_density_of_valence_states_at_300_K_per_cm3": 1.2e+21, "valence_top_at": "Γ", "distance_to_the_next_valence_band_eV": 0.0}, "ground_state": {"method": "r²SCAN", "program": "dft", "energy_above_hull_meV_per_atom": 14, "magnetic_order": "none"}, "notes_on_the_results": {"notes": ["Two bands meet at the valence top, to within 5 meV."], "on_the_method": {"known_error": "We have no test on bands as narrow as its electrons' and holes', whose masses depend strongly on the functional, and whose real carriers often hop as small polarons."}}, "run_times": {"this_property": ["r²SCAN single point with band energies (12 atoms, 48 k-points, bands at 38 k-points): 18 s on 4 vCPUs (Intel Xeon).", "r²SCAN single point with band energies, 4 runs (12 atoms, 48 k-points): from 10 s to 18 s (both of those: bands at 320 k-points) on 16 vCPUs, summing to 57 s.", "BoltzTraP2, band interpolation and Boltzmann transport (12 atoms, 6 bands, 378 irreducible k-points): 4 s on 4 vCPUs (AMD EPYC).", "Together these used 17 vCPU-minutes."]}}